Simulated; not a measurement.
{"formula": "Sr3(BO3)As", "space_group": "P6_3/mmc", "property": "phonon spectrum", "method": {"name": "harmonic phonons by finite displacements in r²SCAN", "program": "The DFT code for the forces and phonopy 4.13 for the interpolation, with our own scripts for the force constants and sums", "known_error": "In our tests of r²SCAN on insulators without moments, the highest optical frequency at Γ, without any longitudinal shift, was typically 1.3% from the measured one (91 crystals) and the entropy at 298 K 1.2% (62), with nine in ten within about 6 and 4%, but one soft polar mode was 30% too low."}, "notes": ["The force constants are from frozen waves at 4 distinct wavevectors, on a superlattice that is at least 10 Å across.", "The LO–TO splitting is from Born charges and ε∞ found by perturbation theory with r²SCAN.", "The optical frequencies at Γ are without the shift of the longitudinal modes.", "The sums over the modes are given whether or not the crystal survives to each temperature, and leave out anharmonicity and thermal expansion.", "An instability between the calculated wavevectors could be missed, as could a weak one to a uniform strain.", "The Debye temperature is that of a Debye spectrum with the same mean frequency, and can lie far from the usual one, which rests on the sound waves.", "The dispersion's lines are in the reciprocal axes of the conventional cell, and run from Γ up to the wave that doubles the primitive cell. A point with * is interpolated, which is least sure for the lowest branches, and can make a real mode imaginary. At ζ = 0 the longitudinal modes have their shift for that direction.", "The remaining notes are on the crystal's structure and ground state.", "The gap in r²SCAN is typically 20 to 30% too narrow, by our tests."], "structure": {"cell": {"a": 5.282, "c": 12.999}, "sites": [["Sr", "2b", 0, 0, 0.25], ["Sr", "4f", "1/3", "2/3", 0.6037], ["B", "2c", "1/3", "2/3", 0.25], ["As", "2a", 0, 0, 0], ["O", "6h", 0.4841, 0.9682, 0.25]], "relaxed_in": "r²SCAN", "starting_structure": "a calculated one, made by putting other elements into a structure from the Materials Project or the Crystallography Open Database and relaxing it with the learned potential PET-OMat"}, "values": {"has_imaginary_modes": false, "highest_frequency_cm-1": 1305, "optical_frequencies_at_gamma_cm-1": [62, 62, 77, 77, 86, 110, 110, 117, 117, 122, 122, 125, 131, 137, 144, 146, 146, 150, 150, 179, 187, 192, 192, 216, 216, 217, 217, 219, 219, 221, 221, 239, 308, 591, 591, 592, 592, 731, 748, 944, 945, 1247, 1247, 1248, 1248], "highest_longitudinal_frequency_at_gamma_cm-1": 1291, "frequencies_at_zone_boundary_cm-1": {"A": [36, 36, 36, 36, 54, 54, 96, 96, 96, 96, 121, 121, 121, 121, 131, 131, 148, 148, 148, 148, 152, 152, 186, 186, 192, 192, 216, 216, 216, 216, 220, 220, 220, 220, 308, 308, 591, 591, 591, 591, 747, 747, 944, 944, 1248, 1248, 1248, 1248], "M": [64, 72, 85, 85, 87, 97, 100, 104, 110, 112, 120, 121, 122, 122, 129, 135, 136, 140, 141, 148, 151, 159, 187, 194, 196, 197, 223, 224, 225, 225, 252, 252, 268, 281, 301, 306, 587, 588, 611, 616, 731, 734, 930, 931, 1241, 1242, 1292, 1305], "L": [71, 71, 86, 86, 91, 91, 101, 101, 110, 110, 118, 118, 124, 124, 129, 129, 141, 141, 142, 142, 158, 158, 192, 192, 195, 195, 224, 224, 224, 224, 252, 252, 274, 274, 304, 304, 588, 588, 613, 613, 732, 732, 930, 930, 1241, 1241, 1298, 1298]}, "dispersion_cm-1": {"(ζ, 0, 0)": {"ζ = 0": [0, 0, 0, 62, 62, 77, 77, 86, 110, 117, 117, 122, 122, 123, 125, 131, 137, 144, 146, 150, 150, 151, 179, 187, 192, 192, 216, 217, 217, 219, 219, 221, 221, 239, 286, 308, 591, 592, 592, 594, 731, 748, 944, 945, 1247, 1248, 1248, 1291], "ζ = 1/4*": [48, 58, 64, 78, 87, 88, 92, 97, 110, 111, 111, 115, 123, 128, 130, 137, 142, 144, 146, 147, 148, 151, 177, 181, 203, 211, 211, 212, 220, 224, 232, 232, 259, 273, 288, 295, 589, 590, 601, 605, 732, 737, 936, 937, 1243, 1246, 1277, 1298], "ζ = 1/2": [64, 72, 85, 85, 87, 97, 100, 104, 110, 112, 120, 121, 122, 122, 129, 135, 136, 140, 141, 148, 151, 159, 187, 194, 196, 197, 223, 224, 225, 225, 252, 252, 268, 281, 301, 306, 587, 588, 611, 616, 731, 734, 930, 931, 1241, 1242, 1292, 1305]}, "(ζ, ζ, 0)": {"ζ = 0": [0, 0, 0, 62, 62, 77, 77, 86, 110, 117, 117, 122, 122, 123, 125, 131, 137, 144, 146, 150, 150, 151, 179, 187, 192, 192, 216, 217, 217, 219, 219, 221, 221, 239, 286, 308, 591, 592, 592, 594, 731, 748, 944, 945, 1247, 1248, 1248, 1291], "ζ = 1/3*": [63, 83, 87, 87, 91, 91, 108, 110, 110, 114, 114, 115, 120, 120, 121, 121, 136, 142, 151, 160, 170, 170, 182, 182, 193, 193, 222, 234, 251, 251, 269, 269, 273, 273, 273, 276, 599, 599, 601, 608, 732, 732, 928, 928, 1250, 1259, 1287, 1287], "ζ = 1/2": [64, 72, 85, 85, 87, 97, 100, 104, 110, 112, 120, 121, 122, 122, 129, 135, 136, 140, 141, 148, 151, 159, 187, 194, 196, 197, 223, 224, 225, 225, 252, 252, 268, 281, 301, 306, 587, 588, 611, 616, 731, 734, 930, 931, 1241, 1242, 1292, 1305]}, "(0, 0, ζ)": {"ζ = 0": [0, 0, 0, 62, 62, 77, 77, 86, 110, 110, 117, 117, 122, 122, 126, 131, 137, 146, 146, 150, 150, 170, 179, 187, 192, 192, 216, 216, 217, 217, 219, 219, 221, 221, 307, 308, 591, 591, 592, 592, 747, 748, 944, 945, 1247, 1247, 1248, 1248], "ζ = 1/4*": [18, 18, 28, 52, 52, 76, 85, 85, 105, 105, 119, 119, 122, 122, 127, 135, 138, 147, 147, 149, 149, 164, 182, 187, 192, 192, 216, 216, 217, 217, 219, 219, 221, 221, 307, 308, 591, 591, 591, 591, 747, 748, 944, 945, 1248, 1248, 1248, 1248], "ζ = 1/2": [36, 36, 36, 36, 54, 54, 96, 96, 96, 96, 121, 121, 121, 121, 131, 131, 148, 148, 148, 148, 152, 152, 186, 186, 192, 192, 216, 216, 216, 216, 220, 220, 220, 220, 308, 308, 591, 591, 591, 591, 747, 747, 944, 944, 1248, 1248, 1248, 1248]}}, "density_of_states": {"bin_width_cm-1": 100, "percent_of_modes": [14, 38, 22, 1, 0, 5, 3, 4, 0, 4, 0, 0, 8, 0]}, "mean_frequency_cm-1": 345, "mean_frequency_by_element_cm-1": {"Sr": 127, "B": 893, "As": 118, "O": 456}, "debye_temperature_of_the_mean_frequency_K": 662, "widest_gap_cm-1": 296, "branch_groups": [{"branches": 36, "range_cm-1": [0, 308], "kinetic_energy_percent": {"Sr": 50, "O": 30, "As": 17}}, {"branches": 4, "range_cm-1": [587, 616], "kinetic_energy_percent": {"O": 91}}, {"branches": 2, "range_cm-1": [731, 748], "kinetic_energy_percent": {"B": 78, "O": 22}}, {"branches": 2, "range_cm-1": [928, 945], "kinetic_energy_percent": {"O": 100}}, {"branches": 4, "range_cm-1": [1241, 1305], "kinetic_energy_percent": {"B": 74, "O": 26}}], "zero_point_energy_meV_per_atom": 64.2, "vibrational_free_energy_meV_per_atom": {"50 K": 64, "100 K": 61, "200 K": 46, "298 K": 23, "600 K": -86, "1000 K": -284}, "vibrational_entropy_J_per_K_mol_atoms": {"50 K": 2.6, "100 K": 8.8, "200 K": 19.1, "298 K": 26.5, "600 K": 41.4, "1000 K": 53.3}, "isochoric_heat_capacity_J_per_K_mol_atoms": {"50 K": 5.7, "100 K": 12.3, "200 K": 17.3, "298 K": 19.6, "600 K": 22.7, "1000 K": 24.0}, "isochoric_specific_heat_at_298_K_J_per_g_K": 0.395, "mean_on_site_force_constant_N_per_m": {"Sr": 96, "B": 613, "As": 66, "O": 291}, "rms_displacement_along_one_axis_at_298_K_Å": {"Sr": 0.09, "B": 0.078, "As": 0.095, "O": 0.093}, "rms_displacement_along_one_axis_at_0_K_Å": {"Sr": 0.042, "B": 0.053, "As": 0.045, "O": 0.06}, "rms_displacement_by_axis_at_298_K_Å": {"Sr": {"c": 0.093, "perpendicular to c": 0.089}, "B": {"c": 0.093, "perpendicular to c": 0.07}, "As": {"c": 0.088, "perpendicular to c": 0.098}, "O": {"c": 0.115, "perpendicular to c": 0.08}}}, "ground_state": {"method": "r²SCAN", "program": "dft", "energy_above_hull_meV_per_atom": 0, "magnetic_order": "none"}, "notes_on_the_results": {"notes": ["The zone's boundary is listed only where a wave doubles the cell. The softest mode there has 68% of its kinetic energy on Sr, 17% on As and 12% on O, and moves the atoms mostly perpendicular to c."]}, "run_times": {"this_property": ["r²SCAN single point (16 atoms, 144 k-points): 22 s on 4 vCPUs (AMD EPYC).", "r²SCAN single point, 31 runs: from 15 s (16 atoms, 144 k-points) to 65 s (32 atoms, 72 k-points) on 16 vCPUs (AMD EPYC), summing to 19 min.", "r²SCAN DFPT permittivity and Born charges with their ground state (16 atoms, 75 k-points, further k-points of its own for the field's response): 26 s on 16 vCPUs (AMD EPYC).", "phonopy, phonon spectrum and thermal properties from given force constants (16 atoms): 3 s on 4 vCPUs (AMD EPYC).", "phonopy, phonon density of states from given force constants (16 atoms): 2 s on 4 vCPUs (AMD EPYC).", "phonopy, phonon dispersion from given force constants (16 atoms): 2 s on 4 vCPUs (AMD EPYC).", "Together these used 5.3 vCPU-hours."]}}